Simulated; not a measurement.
{"formula": "Hf4ZrZn5", "space_group": "P4/mmm", "property": "electric field gradients and quadrupole couplings", "method": {"name": "r²SCAN", "program": "dft", "known_error": "In our tests on 74 crystals, 83 quadrupole couplings of various elements lay typically 10% from the measured ones, and within 25% four times in five, though small ones can be far off."}, "notes": ["The gradients are for atoms at rest. Vzz is the tensor's principal value of largest size. A coupling is the size of eQVzz/h, for the isotope's tabulated quadrupole moment Q (Stone, IAEA, INDC(NDS)-0833, 2021). A site's number counts its element's sites in the structure's order.", "Spin–orbit coupling is left out, which can move the gradients at and beside Hf. In our tests it moved some heavy elements' by next to nothing, and Bi's in Bi₂Se₃ by over half."], "caution": "Some of these results are doubtful; see the notes after them.", "structure": {"cell": {"a": 3.288, "c": 16.442}, "sites": [["Hf", "2g", 0, 0, 0.2017], ["Hf", "2g", 0, 0, 0.4007], ["Zr", "1a", 0, 0, 0], ["Zn", "1d", 0.5, 0.5, 0.5], ["Zn", "2h", 0.5, 0.5, 0.1037], ["Zn", "2h", 0.5, 0.5, 0.3012]], "relaxed_in": "r²SCAN", "starting_structure": "a calculated one from the Alexandria database"}, "values": {"sites": {"Hf1": {"Vzz_1e21_V_per_m2": 0.83, "asymmetry": 0.0, "isotope": "177Hf", "quadrupole_coupling_size_MHz": 67.6, "highest_NQR_line_MHz": 14.5}, "Hf2": {"Vzz_1e21_V_per_m2": -0.31, "asymmetry": 0.0, "isotope": "177Hf", "quadrupole_coupling_size_MHz": 25.5, "highest_NQR_line_MHz": 5.46}, "Zr": {"Vzz_1e21_V_per_m2": -0.64, "asymmetry": 0.0, "isotope": "91Zr", "quadrupole_coupling_size_MHz": 2.71, "highest_NQR_line_MHz": 0.813}, "Zn1": {"Vzz_1e21_V_per_m2": -0.03}, "Zn2": {"Vzz_1e21_V_per_m2": 0.06, "asymmetry": 0.0, "Vzz_axis": "along c", "isotope": "67Zn", "quadrupole_coupling_size_MHz": 0.167, "highest_NQR_line_MHz": 0.05}, "Zn3": {"Vzz_1e21_V_per_m2": -0.02}}}, "ground_state": {"method": "r²SCAN", "program": "dft", "energy_above_hull_meV_per_atom": 18, "magnetic_order": "none"}, "notes_on_the_results": {"notes": ["At Zn1, a coarser mesh of k-points changes the gradient by 20%.", "At Zn2, a coarser mesh of k-points changes the gradient by 21%.", "At Zn3, a coarser mesh of k-points changes the gradient by 138%.", "At Hf1, Hf2 and Zr, a coarser mesh of k-points may change the gradient by up to a quarter, or by 0.04 × 10²¹ V/m² where it is small.", "At Zn1 the asymmetry comes out as 0.00, with Vzz along c, and 67Zn's coupling and highest NQR line as 0.081 and 0.024 MHz. Only Vzz is given as a value, and it shows only that the gradient is near zero, since in a metal so small a one may be mostly the k-mesh's noise.", "At Zn3 the asymmetry comes out as 0.00, with Vzz along c, and 67Zn's coupling and highest NQR line as 0.047 and 0.014 MHz. Only Vzz is given as a value, and it shows only that the gradient is near zero, since in a metal so small a one may be mostly the k-mesh's noise."]}, "run_times": {"this_property": ["r²SCAN single point with electric field gradients (10 atoms, 2,352 k-points): 23 s on 16 vCPUs (AMD EPYC).", "r²SCAN single point with electric field gradients (10 atoms, 1,024 k-points): 28 s on 4 vCPUs (AMD EPYC).", "Together these used 8.0 vCPU-minutes."]}}